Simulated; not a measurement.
{"formula": "C32H32N2", "space_group": "P-1", "property": "refractive index and optical absorption", "method": {"name": "r²SCAN+rVV10 by independent particles, moved to HSE06's gap, without excitons, local fields, phonons or spin–orbit coupling", "program": "dft", "known_error": "In our tests on three crystals of molecules or rare-gas atoms the refractive index was 6 to 9% too high, partly because their relaxed cells are denser than the measured ones."}, "notes": ["Local fields, which are strong in a molecule or a molecular ion, would lower the index most along its bonds, and can halve the birefringence.", "The onsets rest on HSE06's gap, which is too narrow in such crystals, and leave out excitons, which lower a real edge and so take back much of that error, or reverse it. In our two tests, that gap lay 0.3 and 0.4 eV above the measured edge of absorption.", "Coordinates of k are in the reciprocal axes of the conventional cell.", "The remaining notes are on the crystal's structure and ground state.", "In a crystal of molecules, the gap in r²SCAN+rVV10 was typically 35 to 45% narrower than by G₀W₀ in our tests."], "structure": {"cell": {"a": 7.4, "b": 7.365, "c": 11.28, "alpha": 89.38, "beta": 101.69, "gamma": 112.68}, "sites": [["C", "2i", 0.0048, 0.0777, 0.0425], ["C", "2i", 0.0168, 0.3761, 0.2076], ["C", "2i", 0.1146, 0.3837, 0.7385], ["C", "2i", 0.1352, 0.6907, 0.8994], ["C", "2i", 0.1389, 0.8383, 0.9763], ["C", "2i", 0.1577, 0.1517, 0.1469], ["C", "2i", 0.1639, 0.2963, 0.2268], ["C", "2i", 0.1696, 0.5717, 0.4025], ["C", "2i", 0.2463, 0.002, 0.6183], ["C", "2i", 0.2923, 0.6046, 0.9277], ["C", "2i", 0.2844, 0.0784, 0.5083], ["C", "2i", 0.3176, 0.5206, 0.8122], ["C", "2i", 0.3756, 0.7159, 0.392], ["C", "2i", 0.3963, 0.069, 0.7232], ["C", "2i", 0.4155, 0.7902, 0.2822], ["C", "2i", 0.4723, 0.219, 0.5037], ["H", "2i", 0.0487, 0.2546, 0.7893], ["H", "2i", 0.1316, 0.3282, 0.6537], ["H", "2i", 0.1171, 0.6403, 0.4663], ["H", "2i", 0.1008, 0.8909, 0.6232], ["H", "2i", 0.1837, 0.4411, 0.4447], ["H", "2i", 0.1694, 0.0258, 0.4256], ["H", "2i", 0.2635, 0.8918, 0.0541], ["H", "2i", 0.2763, 0.097, 0.168], ["H", "2i", 0.2479, 0.4867, 0.9894], ["H", "2i", 0.2871, 0.3505, 0.3048], ["H", "2i", 0.2979, 0.736, 0.2009], ["H", "2i", 0.4164, 0.441, 0.833], ["H", "2i", 0.3857, 0.6412, 0.7571], ["H", "2i", 0.365, 0.0116, 0.8091], ["H", "2i", 0.4351, 0.7173, 0.9759], ["H", "2i", 0.5049, 0.2744, 0.4175], ["N", "2i", 0.0174, 0.5107, 0.2921]], "relaxed_in": "r²SCAN+rVV10", "starting_structure": "a measured one from the Crystallography Open Database"}, "values": {"refractive_index_at_long_wavelengths": 1.86, "electronic_permittivity": 3.46, "refractive_index_at_589_nm": 1.95, "refractive_index_at_589_nm_by_polarisation": {"at 50° from c": 1.76, "at 22° from a": 1.9, "at 42° from c": 2.17}, "birefringence_at_long_wavelengths": 0.285, "birefringence_at_589_nm": 0.402, "abbe_number": 11, "onset_of_direct_absorption_at_1_per_μm_eV": 3.34, "onset_above_band_gap_eV": 0.06, "onset_of_direct_absorption_at_10_per_μm_eV": 3.4, "direct_absorption_at_589_nm_per_μm": 0, "efficiency_of_an_ideal_solar_cell_0.5_μm_thick_by_direct_absorption_percent": 2.1}, "ground_state": {"method": "r²SCAN+rVV10", "program": "dft", "energy_above_hull_meV_per_atom": 135, "magnetic_order": "none"}, "notes_on_the_results": {"notes": ["Every transition is moved up by 0.73 eV, which makes the least direct gap 3.32 eV, as in HSE06. The band gap in HSE06 is 3.27 eV, and without phonons nothing is absorbed between the two.", "The transition across r²SCAN+rVV10's least direct gap, at the zone-boundary point k = (0.5, −0.5, 0), is forbidden or nearly so: its Kane energy 2|p|²/m is under 0.01 eV. The first transition at that point whose mean Kane energy is 1 eV or more lies 0.11 eV higher. But absorption is strong just above that gap, so the transition across the least direct gap doesn't describe the edge.", "Some polarisation reaches 1 per μm at 3.32 eV, and at 3.57 eV all of them do, a spread of 0.24 eV. The first polarisation lies at 46° from c and the last at 50° from c, 85° apart.", "Up to 10 eV, the mean ε₂, smoothed by 0.1 eV, has peaks of 4.8 at 3.6 eV, 1.3 at 4.4 eV, 4.9 at 5.8 eV and 1.3 at 7.1 eV.", "The remaining notes are on the crystal's structure and ground state.", "Its volume ends 7% smaller than in the measured structure from which it began. The calculation leaves out thermal and zero-point expansion."]}, "run_times": {"this_property": ["HSE06 single point with band energies (66 atoms, 18 k-points, bands at 6 k-points): 29 s on 32 vCPUs (Intel Xeon).", "r²SCAN+rVV10 single point with independent-particle optics (66 atoms, 32 k-points, 230 bands, k·p interpolation between the k-points): 65 s on 16 vCPUs (Intel Xeon).", "r²SCAN+rVV10 single point with independent-particle optics (66 atoms, 32 k-points, 1 k-point for the optics, 89 empty bands): 33 s on 16 vCPUs (Intel Xeon).", "Together these used 42 vCPU-minutes."]}}